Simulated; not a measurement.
{"material": "amorphous Al₀.₆P₀.₄O₁.₁₆N₀.₅ on GaN", "family": "amorphous insulators on GaN and silicon carbide", "design": {"channel": "GaN", "host": "Al", "guest": "P", "share": 0.4, "nitrogen": 0.3}, "what": "one cell of amorphous Al₀.₆P₀.₄O₁.₁₆N₀.₅", "formula": "Al27N23O51P18", "method": "Quenched from the melt with the learned potential PET-MAD, which also gave the vibrations, and relaxed with its cell in r²SCAN (our DFT code). The gap with vibrations is from one snapshot, so its difference from the gap at rest is noisy. A gap is at Γ. It passes over one filled level for every 20 anions, and up to as many empty ones that are spread over fewer than ten atoms. The optical permittivity is from r²SCAN in VASP.", "check_against_measurements": {"summary": "Barriers for holes were compared with 18 photoemission values from three groups, mostly of simple oxides on GaN. A change of insulator within one group's values was 0.63 eV off, against 1.03 eV for predicting no change, but among the metal oxides alone it was hardly better than predicting no change. Barriers for electrons failed the same check (1.6 eV off, no better than no change), and oxynitrides, the interface's own dipole and the other properties are unchecked.", "properties": {"barrier for holes": {"bar": "missed, with an error in a change of 0.63 eV, where 0.5 was allowed and predicting no change gives 1.03", "least_change_taken_as_resolved": "0.65 eV"}}, "failed": {"barrier for electrons": "an error in a change of 1.63 eV, against a bar of 0.50 and 1.60 for predicting no change"}}, "known_limit": "Against 12 measured cases on GaN and SiC, ten of this method's conduction edges were within about 0.8 eV, as often high as low. MgO's was about 3 eV too low, and that of an oxide of Al and Ti 1.5 eV too high. So a change in the barrier for electrons between insulators was no better than predicting none.", "caveats": ["By our own rule, a cell is partly crystallised if its cations' strongest Bragg peak is over half a perfect crystal's. Glassy ones have 0.15 to 0.4 of it, and some lie between.", "The hybrid's gaps of these glasses can miss those of real films by about 2 eV either way. Silica's is 9.9 eV against a measured 8.9 (Afanas'ev and Stesmans, 2000), and MgO's barriers on GaN are 2.3 eV for holes and 0.1 for electrons, against a measured 1.2 and 2.8 (Supardan and colleagues, 2019)."], "quench_ps": 13.8, "partly_crystallised": false, "density_g_cm3": 2.348, "optical_permittivity_zz": 2.534, "gap_ev": {"r2scan": 3.829, "hse06": 4.801, "dielectric_dependent_pbe0": 6.881, "dielectric_dependent_pbe0_with_vibrations": 6.602}, "cations": {"Al": {"anions_around": 4.074, "median_bond_angstrom": 1.809}, "P": {"anions_around": 3.889, "median_bond_angstrom": 1.559}}, "largest_force_left_ev_angstrom": 0.032, "structure_from_learned_potential": {"lattice_angstrom": [[11.979, 0.0, 0.0], [0.0, 11.979, 0.0], [0.0, 0.0, 11.979]], "sites_fractional": [["O", 0.2035, 0.3729, 0.6767], ["Al", 0.0738, 0.1598, 0.5054], ["O", 0.241, 0.7237, 0.0576], ["O", 0.1252, 0.0432, 0.1883], ["Al", 0.3503, 0.7842, 0.1317], ["O", 0.9908, 0.4419, 0.0799], ["Al", 0.0684, 0.0386, 0.7064], ["O", 0.5185, 0.6201, 0.2256], ["O", 0.4762, 0.0125, 0.2724], ["Al", 0.0204, 0.1116, 0.2629], ["O", 0.0433, 0.4981, 0.5643], ["O", 0.9249, 0.0639, 0.656], ["N", 0.2533, 0.6545, 0.5786], ["O", 0.6254, 0.7974, 0.1971], ["O", 0.6714, 0.2969, 0.4325], ["N", 0.918, 0.8876, 0.4774], ["N", 0.1612, 0.0627, 0.5842], ["O", 0.6465, 0.6248, 0.0601], ["Al", 0.4739, 0.6845, 0.3486], ["Al", 0.8834, 0.7352, 0.2076], ["O", 0.7009, 0.5339, 0.5182], ["O", 0.7462, 0.6653, 0.8158], ["O", 0.946, 0.5614, 0.9072], ["O", 0.2676, 0.9871, 0.4041], ["O", 0.0133, 0.2489, 0.6131], ["Al", 0.8759, 0.2094, 0.6681], ["P", 0.5493, 0.2877, 0.0389], ["O", 0.2379, 0.3565, 0.277], ["Al", 0.6226, 0.5192, 0.9507], ["Al", 0.0184, 0.2979, 0.078], ["O", 0.124, 0.5711, 0.0035], ["P", 0.6728, 0.171, 0.4398], ["N", 0.1407, 0.2891, 0.4414], ["Al", 0.9249, 0.1287, 0.9131], ["P", 0.779, 0.7868, 0.7977], ["O", 0.8044, 0.2911, 0.2139], ["N", 0.3782, 0.5029, 0.6527], ["Al", 0.036, 0.7723, 0.7862], ["O", 0.3785, 0.0522, 0.5642], ["P", 0.2072, 0.6614, 0.9527], ["O", 0.1342, 0.2345, 0.0086], ["N", 0.5419, 0.2397, 0.1618], ["O", 0.8374, 0.2019, 0.8141], ["P", 0.2368, 0.0428, 0.1304], ["N", 0.7742, 0.6878, 0.3092], ["P", 0.1688, 0.1464, 0.9205], ["O", 0.3978, 0.2168, 0.3753], ["Al", 0.3595, 0.929, 0.3076], ["N", 0.3862, 0.3636, 0.7952], ["Al", 0.7472, 0.3982, 0.5098], ["Al", 0.8522, 0.9939, 0.3891], ["O", 0.908, 0.2523, 0.9967], ["O", 0.2839, 0.4727, 0.4622], ["O", 0.2932, 0.5954, 0.888], ["N", 0.7945, 0.8326, 0.6815], ["P", 0.3731, 0.2582, 0.8727], ["Al", 0.901, 0.9167, 0.6265], ["O", 0.642, 0.1354, 0.3182], ["O", 0.3135, 0.1348, 0.1686], ["N", 0.2803, 0.8704, 0.5879], ["O", 0.7828, 0.1099, 0.4645], ["O", 0.8803, 0.5394, 0.6795], ["Al", 0.4402, 0.1737, 0.5152], ["P", 0.9935, 0.5568, 0.0237], ["O", 0.0353, 0.8948, 0.7085], ["N", 0.7444, 0.4428, 0.8929], ["N", 0.7231, 0.9136, 0.3408], ["P", 0.3327, 0.3737, 0.6651], ["O", 0.9839, 0.765, 0.3103], ["O", 0.9939, 0.0961, 0.4034], ["Al", 0.9006, 0.3708, 0.2852], ["Al", 0.784, 0.3036, 0.9185], ["Al", 0.301, 0.3279, 0.4225], ["N", 0.458, 0.2231, 0.9606], ["N", 0.0347, 0.2609, 0.2307], ["N", 0.4709, 0.7572, 0.0576], ["O", 0.0393, 0.6698, 0.6842], ["O", 0.588, 0.7594, 0.3992], ["O", 0.8398, 0.4457, 0.3932], ["Al", 0.4417, 0.1633, 0.2446], ["P", 0.5606, 0.6948, 0.1249], ["O", 0.7953, 0.3109, 0.6126], ["Al", 0.853, 0.8699, 0.9728], ["P", 0.9806, 0.7764, 0.4391], ["O", 0.4322, 0.6129, 0.4662], ["N", 0.1104, 0.7844, 0.4689], ["O", 0.0379, 0.4424, 0.3138], ["P", 0.3377, 0.5635, 0.5366], ["O", 0.2181, 0.0432, 0.0015], ["N", 0.9231, 0.6614, 0.4986], ["N", 0.0674, 0.1027, 0.8486], ["O", 0.5274, 0.5698, 0.8572], ["N", 0.8409, 0.8541, 0.1235], ["O", 0.5804, 0.1325, 0.5191], ["O", 0.8999, 0.0313, 0.2365], ["N", 0.8909, 0.0166, 0.0065], ["Al", 0.0966, 0.3663, 0.5772], ["Al", 0.8241, 0.5412, 0.8165], ["Al", 0.6271, 0.9947, 0.2549], ["P", 0.6864, 0.7876, 0.3202], ["N", 0.3699, 0.2939, 0.5688], ["O", 0.7293, 0.8579, 0.8928], ["O", 0.6742, 0.2483, 0.0085], ["O", 0.1448, 0.7432, 0.8783], ["N", 0.2707, 0.1837, 0.8451], ["N", 0.7107, 0.0487, 0.1382], ["O", 0.5419, 0.4132, 0.0249], ["Al", 0.7972, 0.5906, 0.4278], ["Al", 0.4051, 0.5319, 0.8067], ["O", 0.9145, 0.7856, 0.8682], ["O", 0.9477, 0.6424, 0.1049], ["Al", 0.6965, 0.2026, 0.1722], ["P", 0.8293, 0.9896, 0.126], ["P", 0.9704, 0.5937, 0.6072], ["P", 0.267, 0.9948, 0.5375], ["P", 0.1162, 0.3408, 0.313], ["P", 0.2106, 0.7699, 0.5442], ["O", 0.2929, 0.9289, 0.1632], ["O", 0.3734, 0.7837, 0.2882]]}, "structure_after_r2scan": {"lattice_angstrom": [[12.165, 0.284, 0.188], [0.284, 11.978, -0.076], [0.188, -0.076, 11.775]], "sites_fractional": [["O", 0.1947, 0.3838, 0.6855], ["Al", 0.0783, 0.1626, 0.5099], ["O", 0.2394, 0.7222, 0.0596], ["O", 0.1267, 0.0455, 0.1878], ["Al", 0.349, 0.7783, 0.1296], ["O", 0.9986, 0.4411, 0.0752], ["Al", 0.072, 0.0344, 0.7059], ["O", 0.5248, 0.6172, 0.2258], ["O", 0.4775, 0.014, 0.2638], ["Al", 0.0172, 0.11, 0.2693], ["O", 0.05, 0.5007, 0.5531], ["O", 0.932, 0.0677, 0.6556], ["N", 0.246, 0.6494, 0.5629], ["O", 0.6272, 0.7914, 0.1919], ["O", 0.6665, 0.3034, 0.4438], ["N", 0.9105, 0.8895, 0.4762], ["N", 0.1659, 0.0615, 0.5852], ["O", 0.649, 0.6187, 0.0535], ["Al", 0.4743, 0.6843, 0.35], ["Al", 0.8828, 0.734, 0.2105], ["O", 0.6999, 0.5417, 0.529], ["O", 0.7536, 0.67, 0.8125], ["O", 0.9514, 0.5577, 0.9026], ["O", 0.2694, 0.9927, 0.3955], ["O", 0.0164, 0.2534, 0.6234], ["Al", 0.8807, 0.2128, 0.6719], ["P", 0.5507, 0.2876, 0.0339], ["O", 0.2293, 0.3509, 0.2707], ["Al", 0.6223, 0.5157, 0.9443], ["Al", 0.021, 0.297, 0.0792], ["O", 0.1249, 0.5733, 0.0012], ["P", 0.6644, 0.1777, 0.4462], ["N", 0.1389, 0.2924, 0.4439], ["Al", 0.932, 0.1274, 0.9169], ["P", 0.7822, 0.7918, 0.8025], ["O", 0.7984, 0.2928, 0.2199], ["N", 0.3713, 0.4994, 0.6494], ["Al", 0.0378, 0.7709, 0.7855], ["O", 0.3795, 0.0432, 0.5575], ["P", 0.2073, 0.6612, 0.9525], ["O", 0.1383, 0.2333, 0.0083], ["N", 0.5374, 0.2415, 0.1589], ["O", 0.8444, 0.2013, 0.8194], ["P", 0.2382, 0.0421, 0.1284], ["N", 0.7734, 0.6887, 0.3136], ["P", 0.1747, 0.1437, 0.9178], ["O", 0.3933, 0.2136, 0.3734], ["Al", 0.3661, 0.9297, 0.3007], ["N", 0.3769, 0.3642, 0.7968], ["Al", 0.7444, 0.4028, 0.5177], ["Al", 0.8339, 0.9873, 0.3906], ["O", 0.9121, 0.2517, 0.003], ["O", 0.2987, 0.4704, 0.4479], ["O", 0.2968, 0.5939, 0.8878], ["N", 0.7966, 0.8477, 0.6892], ["P", 0.3752, 0.2552, 0.8711], ["Al", 0.9028, 0.9232, 0.6288], ["O", 0.6314, 0.1442, 0.3236], ["O", 0.3119, 0.1334, 0.1635], ["N", 0.2832, 0.8632, 0.5691], ["O", 0.7727, 0.1099, 0.4648], ["O", 0.8879, 0.5337, 0.6772], ["Al", 0.4319, 0.1695, 0.5162], ["P", 0.9967, 0.5553, 0.02], ["O", 0.0356, 0.8935, 0.7083], ["N", 0.7511, 0.444, 0.8924], ["N", 0.7115, 0.9128, 0.341], ["P", 0.3214, 0.3748, 0.6682], ["O", 0.9839, 0.7585, 0.3093], ["O", 0.9991, 0.1039, 0.4117], ["Al", 0.897, 0.3656, 0.2889], ["Al", 0.7901, 0.3051, 0.924], ["Al", 0.2945, 0.3251, 0.4191], ["N", 0.4675, 0.2234, 0.951], ["N", 0.028, 0.2607, 0.2349], ["N", 0.472, 0.7512, 0.0556], ["O", 0.0375, 0.6664, 0.6844], ["O", 0.5805, 0.763, 0.3979], ["O", 0.8375, 0.4446, 0.4002], ["Al", 0.4363, 0.1642, 0.2371], ["P", 0.5628, 0.6909, 0.1226], ["O", 0.7962, 0.3113, 0.6158], ["Al", 0.8548, 0.8702, 0.9775], ["P", 0.9774, 0.7765, 0.4392], ["O", 0.4366, 0.6109, 0.4682], ["N", 0.1018, 0.791, 0.4725], ["O", 0.0312, 0.4437, 0.3133], ["P", 0.3394, 0.5594, 0.5297], ["O", 0.2224, 0.039, 0.9976], ["N", 0.9214, 0.664, 0.5007], ["N", 0.0753, 0.1015, 0.8487], ["O", 0.5313, 0.5597, 0.8446], ["N", 0.8445, 0.8573, 0.1302], ["O", 0.5734, 0.142, 0.5285], ["O", 0.8989, 0.0315, 0.2452], ["N", 0.897, 0.0148, 0.0093], ["Al", 0.0939, 0.3679, 0.584], ["Al", 0.8292, 0.5419, 0.817], ["Al", 0.6261, 0.0036, 0.2554], ["P", 0.6799, 0.7865, 0.3185], ["N", 0.3533, 0.2878, 0.5719], ["O", 0.7306, 0.8577, 0.9056], ["O", 0.6775, 0.2497, 0.0087], ["O", 0.146, 0.7437, 0.8771], ["N", 0.2791, 0.179, 0.846], ["N", 0.7166, 0.0558, 0.1441], ["O", 0.5403, 0.413, 0.0193], ["Al", 0.7964, 0.5935, 0.4357], ["Al", 0.4086, 0.5268, 0.8026], ["O", 0.9168, 0.7838, 0.8705], ["O", 0.9446, 0.6412, 0.1024], ["Al", 0.6931, 0.2096, 0.1768], ["P", 0.8344, 0.9926, 0.1314], ["P", 0.9734, 0.5933, 0.6049], ["P", 0.2697, 0.9915, 0.5305], ["P", 0.1105, 0.341, 0.3138], ["P", 0.2086, 0.7682, 0.5317], ["O", 0.2979, 0.9282, 0.1591], ["O", 0.3732, 0.7828, 0.2878]]}, "run_times": ["r²SCAN and HSE06 on the channel's crystal in our DFT code (4 atoms): 11 s on 16 vCPUs (Intel Xeon).", "melt, quench and vibrations of the glass with PET-MAD, 6 runs (119 atoms): 1,850 to 2,402 s each on 4 vCPUs (AMD EPYC).", "r²SCAN relaxation of the glass in our DFT code, with no result: 1,349 s on 16 vCPUs (Intel Xeon).", "r²SCAN relaxation of the glass in our DFT code, 5 runs (119 atoms): 199 to 255 s each on 16 vCPUs (AMD EPYC, Intel Xeon).", "levels of the glass in our DFT code, once with HSE06 and twice with dielectric-dependent PBE0, 5 runs (119 atoms): 127 to 495 s each on 16 vCPUs (AMD EPYC, Intel Xeon).", "melt and quench of the insulator on the channel with PET-MAD, 10 runs (303 atoms): 681 to 2,543 s each on 16 vCPUs (AMD EPYC, Intel Xeon).", "r²SCAN relaxation of the stack in our DFT code, 10 runs (393 atoms): 301 to 726 s each on 16 vCPUs (AMD EPYC, Intel Xeon)."]}